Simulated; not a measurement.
{"formula": "C22H34Co2N2O20", "space_group": "P-1", "property": "Bader charges", "method": {"name": "r²SCAN+rVV10, with Bader's analysis of the density", "program": "our DFT code", "known_error": "In our tests on over 100 crystals, our DFT code's and VASP's mean charges of an element differed by 0.01 e in the median, and by about 0.3 e at most, in perchlorates, where our DFT code's match a calculation with all the electrons."}, "notes": ["Sites are numbered by element in the order of the structure's list, and are given only where an element's atoms differ by 0.05 e or more.", "A Bader charge is not an oxidation state: in a salt it's usually smaller, and in an alloy it also counts how the atoms share the space.", "Our own script averages the atoms' charges, and gives any maximum of the density on a bond between two like atoms of a non-metal or metalloid to those atoms.", "The remaining notes are on the crystal's structure and ground state.", "Without a U, the gap in r²SCAN+rVV10 of a compound with moments on an open d shell can be several times too narrow.", "r²SCAN+rVV10 can choose the wrong magnetic order, or give one to a crystal that really has none."], "caution": "The crystal's structure or ground state is in some doubt; see the notes after the results.", "values": {"mean_charges_e": {"N": -1.14, "H": 0.4, "Co": 1.43, "C": 0.51, "O": -1.27}, "charges_of_unlike_sites_e": {"H1": 0.52, "H2": 0.09, "H3": 0.09, "H4": 0.09, "H5": 0.52, "H6": 0.1, "H7": 0.65, "H8": 0.08, "H9": 0.65, "H10": 0.65, "H11": 0.65, "H12": 0.65, "H13": 0.65, "H14": 0.1, "H15": 0.08, "H16": 0.62, "H17": 0.63, "Co1": 1.4, "Co2": 1.46, "C1": 0.29, "C2": 0.29, "C3": 1.65, "C4": -0.01, "C5": 0.0, "C6": 1.71, "C7": -0.01, "C8": -0.02, "C9": -0.02, "C10": -0.02, "C11": 1.72}, "mean_basin_volumes_Å3": {"N": 10.4, "H": 3.5, "Co": 9.8, "C": 8.1, "O": 16.8}}, "structure": {"cell": {"a": 6.998, "b": 10.378, "c": 10.466, "alpha": 111.11, "beta": 102.1, "gamma": 89.98}, "sites": [["N", "2i", 0.0184, 0.1439, 0.5186], ["H", "2i", 0.0413, 0.7739, 0.506], ["H", "2i", 0.0893, 0.9916, 0.6898], ["H", "2i", 0.0864, 0.3338, 0.8249], ["H", "2i", 0.1343, 0.8269, 0.3207], ["H", "2i", 0.1559, 0.1791, 0.5886], ["H", "2i", 0.1573, 0.0761, 0.349], ["H", "2i", 0.1616, 0.2959, 0.3073], ["H", "2i", 0.2636, 0.9329, 0.493], ["H", "2i", 0.2649, 0.8332, 0.9059], ["H", "2i", 0.2675, 0.681, 0.6481], ["H", "2i", 0.2917, 0.334, 0.4647], ["H", "2i", 0.3188, 0.977, 0.899], ["H", "2i", 0.3245, 0.6509, 0.4972], ["H", "2i", 0.3291, 0.4446, 0.2653], ["H", "2i", 0.4107, 0.7252, 0.0619], ["H", "2i", 0.4278, 0.9748, 0.1335], ["H", "2i", 0.4378, 0.0901, 0.7691], ["Co", "1a", 0, 0, 0], ["Co", "1g", 0, 0.5, 0.5], ["C", "2i", 0.0493, 0.0341, 0.388], ["C", "2i", 0.1215, 0.9086, 0.4184], ["C", "2i", 0.1197, 0.2358, 0.0307], ["C", "2i", 0.1671, 0.4073, 0.9241], ["C", "2i", 0.1978, 0.3737, 0.0435], ["C", "2i", 0.2081, 0.5656, 0.7992], ["C", "2i", 0.2402, 0.5345, 0.9305], ["C", "2i", 0.3017, 0.4694, 0.1715], ["C", "2i", 0.347, 0.6285, 0.058], ["C", "2i", 0.3774, 0.5969, 0.1791], ["C", "2i", 0.4938, 0.3081, 0.6855], ["O", "2i", 0.0245, 0.1521, 0.913], ["O", "2i", 0.1078, 0.4756, 0.6884], ["O", "2i", 0.148, 0.1988, 0.1363], ["O", "2i", 0.163, 0.3419, 0.4078], ["O", "2i", 0.2155, 0.66, 0.5458], ["O", "2i", 0.2598, 0.9348, 0.9551], ["O", "2i", 0.2844, 0.679, 0.8056], ["O", "2i", 0.3889, 0.2104, 0.688], ["O", "2i", 0.4495, 0.0089, 0.7965], ["O", "2i", 0.4924, 0.3337, 0.5761]], "relaxed_in": "r²SCAN+rVV10", "starting_structure": "a measured one from the Crystallography Open Database"}, "ground_state": {"method": "r²SCAN+rVV10", "program": "our DFT code", "energy_above_hull_meV_per_atom": 109, "magnetic_order": "ferromagnetic", "kind_of_order_is_decided_in_this_method": false}, "notes_on_the_results": {"notes": ["The basins leave out 3% of the cell, where the density is under 0.001 electrons per bohr³.", "The remaining notes are on the crystal's structure and ground state.", "The magnetic order is undecided, since the lowest states are too close to rank with confidence."]}, "run_times": {"this_property": ["Our DFT code, r²SCAN+rVV10 single point with Bader charges (80 atoms, 72 k-points, spin-polarised): 4.4 min on 16 vCPUs (AMD EPYC)."]}}